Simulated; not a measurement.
{"title": "Cl* + H* → HCl(g), at the two atoms of one dimer (Ge–Cl and Sn–H) on otherwise Cl-covered Ge(001)-2×1", "sort": "recombinative desorption", "process": "epitaxy on Ge from the vapour, or its doping, pretreatment or contamination", "equation": "Cl* + H* → HCl(g)", "surface": "Cl-covered Ge(001)-2×1: rows of dimers, eight to a cell. Each dangling bond bears Cl, except at the reacting site. The site is the two atoms of one dimer (Ge and Sn), of which the first bears Cl and the second H. In the equation, * marks a group on the surface.", "series": [{"series": "recombinative desorption, as the site's atoms change (reaction: Cl* + H* → HCl(g); crystal: Ge; face: (001)-2×1; cover of the other sites: Cl; site: the two atoms of one dimer)", "what_changes": "the site's atoms", "here": "at the two atoms of one dimer (Ge–Cl and Sn–H)"}, {"series": "recombinative desorption, as the cover of the other sites changes (reaction: Cl* + H* → HCl(g); crystal: Ge; face: (001)-2×1; at the two atoms of one dimer (Ge–Cl and Sn–H))", "what_changes": "the cover of the other sites", "here": "Cl"}, {"series": "recombinative desorption, as the reaction changes (crystal: Ge; face: (001)-2×1; cover of the other sites: Cl; site: the two atoms of one dimer; site's atoms: Ge and Sn)", "what_changes": "the reaction", "here": "Cl* + H* → HCl(g), at the two atoms of one dimer (Ge–Cl and Sn–H)"}], "method": {"slab": "The slab has 7 atomic layers, and was built at the bulk's r²SCAN+rVV10 lattice constants. Its lowest two layers are held, as is the underside's ending of H. The top's reconstruction and cover were chosen, and weren't tested against others. For this record DFT relaxed all but the 64 held atoms of the slab's 160 (SnGe₁₁₁H₃₃Cl₁₅), in a periodic cell of 16.00 by 16.00 Å at 90° (2.56 nm²) that is 25 Å high.", "dft": "Plane-wave PAW DFT in our DFT code, with a cutoff of 510 eV (around which the plane waves fade out), the single k-point (0.25, 0.25), Gaussian smearing of 0.02 eV and a dipole correction. Each gas is one molecule in a box, at the same cutoff. Structures were converged on r²SCAN+rVV10's own forces, to 0.03 eV/Å unless a doubt says otherwise, by our optimiser, in which a learned potential only chooses the next point. Each energy is then a single point with a search for lower electronic states, magnetic ones included. The values in HSE06-D3(BJ), rev-vdW-DF2 and RPBE are such single points on r²SCAN+rVV10's structures, and not those methods' own minima or saddles. RPBE has no dispersion term, so can put a state that dispersion binds, as it does a large adsorbed molecule, far too high.", "search": "Paths were searched with the potential PET-MAD (PET-MAD-S 1.6, learned from r²SCAN without spin), with D3(BJ) added. From 3 choices of reacting atoms it relaxed 189 poses with the bonds half made, tried to climb from 3 of them to saddles, and drove the bonds from 20 other starts, and found 23 paths, repeats included. One of the lowest paths was then tried in DFT. Each saddle has a negative curvature in DFT, and was followed down on both sides. A lower path, or another reaction altogether, may exist.", "clusters": "A value “on a cluster” is the slab's in HSE06-D3(BJ), plus the named method's less HSE06-D3(BJ)'s on H13ClGe8Sn, which is cut from each structure around the reacting atoms, with H on its 12 cut bonds. A gas is its own cluster. Those runs are our DFT code's, all-electron and scalar-relativistic, with the functionals in x2c-TZVPPall with added diffuse functions, and with no counterpoise correction. Whatever the cluster leaves out, such as most of a molecule's binding by dispersion, stays the hybrid's. As a test of the cut, the change from r²SCAN+rVV10 to HSE06-D3(BJ) in the barrier differs by 0.02 eV between cluster and slab, or 1% of that value.", "zero_point_terms": "They are harmonic, from the vibrations of 8 atoms at and around the reacting bonds, with all the others held. Each is for r²SCAN+rVV10's own states, and needn't suit a method whose value is between others.", "warnings": "The optimiser's points go through the program's interface for dynamics, which can warn of a trajectory's energy whenever the search jumps to an unrelated structure. A real change of electronic state at a given structure shows against its single point, and is then listed as a doubt."}, "known_errors": ["This sort of step missed our check against measurements. Against 6 measured barriers to the desorption of H₂ from Si, Ge and diamond, and of HCl and HBr from Ge, with zero-point terms added and the lowest of our mechanisms for each, r²SCAN+rVV10 was off by 0.33 eV on average (15% of their mean size), and too high in 4. On the same structures the error was 0.34 eV (15%) in HSE06-D3(BJ), 0.43 eV (19%) in rev-vdW-DF2, 0.49 eV (21%) in RPBE. Of 8 differences over 0.3 eV between those cases, r²SCAN+rVV10 had the right sign in 8, and was off by 0.63 eV (39%) on average. Most of the references rest on desorption peaks with an assumed prefactor, and are uncertain by about 15%. The largest misses, on diamond, are each for one mechanism. ", "In 94 random steps of this kind, a second search with two to four times the tries found a path more than 0.1 eV lower, or one with no barrier, in 6, where barriers averaged 1.0 eV. Six slower ones hadn't ended, and neither search can find a mechanism that wasn't among its routes.", "On our structures, mostly of non-metals, VASP's single points repeated 133 of r²SCAN+rVV10's barriers to 0.008 eV on average (1% of their mean size), and 159 reaction energies to 0.012 eV (1%). A finer k-mesh moved such values by under 0.01 eV on average (under 1%), and by 0.17 eV at most.", "Energies are electronic ones, extrapolated to no smearing, with no zero-point, thermal or entropy terms and no spin–orbit coupling. They hold for this slab and coverage, and the slab's size wasn't varied for this case."], "reacting_bonds": {"site_and_mechanism": "the two groups join and leave", "bonds_to_form": ["Cl160–H159"], "bonds_to_break": ["Sn12–H159"], "pairs_that_the_search_drew_together": ["Ge11–H159"], "bonds_free_to_break_or_stay": ["Ge11–Cl160"]}, "outcome": "One saddle was found on the path. The path's largest rise is from the surface before the step to the products apart.", "values": [{"quantity": "barrier", "definition": "The energy of the saddle less that of the surface before the step.", "eV": {"r²SCAN+rVV10": 1.38, "HSE06-D3(BJ)": 1.47, "rev-vdW-DF2": 1.13, "RPBE": 1.19, "ωB97M-V on a cluster": 1.73}, "agreement": "The slab's 3 methods with dispersion span 0.34 eV, or 25% of r²SCAN+rVV10's value.", "zero_point_term_to_add_eV": {"r²SCAN+rVV10": -0.08}}, {"quantity": "reverse barrier", "definition": "The energy of the saddle less that of the path's end.", "eV": {"r²SCAN+rVV10": 0.57, "HSE06-D3(BJ)": 0.68, "rev-vdW-DF2": 0.71, "RPBE": 0.67, "ωB97M-V on a cluster": 0.88}, "agreement": "The slab's 3 methods with dispersion span 0.14 eV, or 25% of r²SCAN+rVV10's value.", "zero_point_term_to_add_eV": {"r²SCAN+rVV10": -0.09}}, {"quantity": "largest rise", "definition": "Each method's own largest rise from one state to a later one, between the reactants and the products, among the states that it calculated. In r²SCAN+rVV10 it's from the surface before the step to the products apart.", "eV": {"r²SCAN+rVV10": 1.53, "HSE06-D3(BJ)": 1.48, "rev-vdW-DF2": 1.13, "RPBE": 1.19, "ωB97M-V on a cluster": 1.73}, "agreement": "The slab's 3 methods with dispersion span 0.40 eV, or 26% of r²SCAN+rVV10's value.", "zero_point_term_to_add_eV": {"r²SCAN+rVV10": -0.04}}, {"quantity": "reaction energy", "definition": "The energy of the products apart less that of the surface before the step. It's negative where the step releases energy. The surface after is the lowest of 3 relaxed forms.", "eV": {"r²SCAN+rVV10": 1.53, "HSE06-D3(BJ)": 1.48, "rev-vdW-DF2": 1.09, "RPBE": 0.72, "ωB97M-V on a cluster": 1.58}, "agreement": "The slab's 3 methods with dispersion agree on the sign, and span 0.44 eV, or 29% of r²SCAN+rVV10's value. RPBE, without dispersion, has the same sign as r²SCAN+rVV10.", "zero_point_term_to_add_eV": {"r²SCAN+rVV10": -0.04}}, {"quantity": "reaction energy before anything leaves", "definition": "The energy of the path's end less that of the surface before the step.", "eV": {"r²SCAN+rVV10": 0.81, "HSE06-D3(BJ)": 0.79, "rev-vdW-DF2": 0.43, "RPBE": 0.51, "ωB97M-V on a cluster": 0.86}, "agreement": "The slab's 3 methods with dispersion agree on the sign, and span 0.38 eV, or 47% of r²SCAN+rVV10's value. RPBE, without dispersion, has the same sign as r²SCAN+rVV10.", "zero_point_term_to_add_eV": {"r²SCAN+rVV10": 0.01}}, {"quantity": "desorption energy of what leaves", "definition": "The energy of the products apart less that of the path's end. It includes the surface's relaxation afterwards, and no barrier to it was searched for.", "eV": {"r²SCAN+rVV10": 0.72, "HSE06-D3(BJ)": 0.7, "rev-vdW-DF2": 0.66, "RPBE": 0.21, "ωB97M-V on a cluster": 0.73}, "agreement": "The slab's 3 methods with dispersion agree on the sign, and span 0.06 eV, or 8% of r²SCAN+rVV10's value. RPBE, without dispersion, has the same sign as r²SCAN+rVV10.", "zero_point_term_to_add_eV": {"r²SCAN+rVV10": -0.05}}], "rate_constants": {"about": "log₁₀ of rates in s⁻¹ over one saddle at one site, by harmonic transition-state theory. Each takes its method's energies, and r²SCAN+rVV10's quantum vibrations of the atoms that the zero-point terms cover, with those under 50 cm⁻¹ raised to that. The spread is that of the methods with dispersion. It isn't the whole error, since tunnelling, other paths, anharmonic motion and the other atoms' entropy are left out. None is given where a barrier is too low for the theory, or from a molecule that the method binds by under 3kT. They haven't been checked against measurements, and aren't rates of growth or etching.", "tables": [{"of": "From the surface before the step over the saddle. The products lie above this saddle, so the whole step can be far slower.", "rates": [{"celsius": 300, "log10_per_second": {"r²SCAN+rVV10": 1.3, "HSE06-D3(BJ)": 0.6, "rev-vdW-DF2": 3.6, "RPBE": 3.1, "ωB97M-V on a cluster": -1.7}, "spread_in_decades": 5.3}, {"celsius": 400, "log10_per_second": {"r²SCAN+rVV10": 3.1, "HSE06-D3(BJ)": 2.4, "rev-vdW-DF2": 5.0, "RPBE": 4.6, "ωB97M-V on a cluster": 0.5}, "spread_in_decades": 4.5}, {"celsius": 500, "log10_per_second": {"r²SCAN+rVV10": 4.4, "HSE06-D3(BJ)": 3.8, "rev-vdW-DF2": 6.0, "RPBE": 5.7, "ωB97M-V on a cluster": 2.1}, "spread_in_decades": 3.9}]}, {"of": "Backwards from the path's end over the saddle. The molecule can desorb instead, so this doesn't rank gases by how readily they react.", "rates": [{"celsius": 300, "log10_per_second": {"r²SCAN+rVV10": 8.4, "HSE06-D3(BJ)": 7.4, "rev-vdW-DF2": 7.2, "RPBE": 7.5, "ωB97M-V on a cluster": 5.7}, "spread_in_decades": 2.7}, {"celsius": 400, "log10_per_second": {"r²SCAN+rVV10": 9.1, "HSE06-D3(BJ)": 8.2, "rev-vdW-DF2": 8.0, "RPBE": null, "ωB97M-V on a cluster": 6.8}, "spread_in_decades": 2.3}, {"celsius": 500, "log10_per_second": {"r²SCAN+rVV10": 9.6, "HSE06-D3(BJ)": 8.8, "rev-vdW-DF2": 8.6, "RPBE": null, "ωB97M-V on a cluster": 7.6}, "spread_in_decades": 2.0}]}]}, "states": {"about": "All of these are r²SCAN+rVV10's, unless a key names another method. An atom's number is its place in the cell, and a bonded neighbour is any atom within about 1.3 times the sum of the covalent radii, which at a saddle can be a mere contact. Energies count from the surface before the step, with any arriving gas far away. An imaginary wavenumber is from DFT's curvature along a direction that the optimiser's model gave, so its size is a lower limit. Stiff vibrations are the harmonic ones above 1300 cm⁻¹, of the atoms around the reacting bonds alone. Bader's charges are left out where their basins were doubtful, and on a slab with covalent bonds between like atoms, where their signs can mislead. Löwdin's are on another scale, and are too positive by the electrons that their orbitals miss, as their mean shows. A slab's gap and edges are those of the whole thin slab at its k-points, surface states and underside included, so they aren't the material's own. Those points omit Γ, so they can overstate even the slab's gap, and serve only to compare states. Where a molecule has no bound empty level, its LUMO is a state of its box. The dipole is the whole cell's, and is positive where its positive end is on top.", "in_order": [{"state": "the surface before the step", "is": "a minimum", "energy_eV": 0.0, "lengths_Å": {"Cl160–H159": 4.31, "Sn12–H159": 1.7, "Ge11–H159": 3.75, "Ge11–Cl160": 2.16}, "stiff_vibrations_per_cm": [1916], "bonded_neighbours_Å": {"Ge11": "Cl160 2.16, Ge23 2.45, Ge27 2.45, Sn12 2.68", "Sn12": "H159 1.70, Ge28 2.61, Ge24 2.62, Ge11 2.68", "H159": "Sn12 1.70", "Cl160": "Ge11 2.16"}, "loewdin_charges_e": {"Ge11": 0.27, "Sn12": 0.39, "H159": -0.02, "Cl160": -0.21, "mean of all atoms": 0.03}, "gap_eV": {"r²SCAN+rVV10": 1.75, "HSE06-D3(BJ)": 2.15}, "band_edges_from_the_vacuum_eV": {"r²SCAN+rVV10": {"highest_filled": -6.52, "lowest_empty": -4.77}, "HSE06-D3(BJ)": {"highest_filled": -6.78, "lowest_empty": -4.62}}, "dipole_e_Å": -1.93}, {"state": "the path's start", "is": "a minimum", "energy_eV": 0.0, "lengths_Å": {"Cl160–H159": 4.3, "Sn12–H159": 1.7, "Ge11–H159": 3.75, "Ge11–Cl160": 2.16}}, {"state": "the saddle", "is": "a saddle", "energy_eV": 1.38, "lengths_Å": {"Cl160–H159": 1.6, "Sn12–H159": 2.03, "Ge11–H159": 2.52, "Ge11–Cl160": 2.39}, "angles_deg": {"Sn12–H159–Cl160": 139, "Ge11–Cl160–H159": 76}, "imaginary_wavenumber_per_cm": 772, "bonded_neighbours_Å": {"Ge11": "Cl160 2.39, Ge23 2.43, Ge27 2.43, Sn12 2.71", "Sn12": "H159 2.03, Ge28 2.65, Ge24 2.66, Ge11 2.71", "H159": "Cl160 1.60, Sn12 2.03", "Cl160": "H159 1.60, Ge11 2.39"}, "loewdin_charges_e": {"Ge11": 0.2, "Sn12": 0.2, "H159": 0.13, "Cl160": -0.08, "mean of all atoms": 0.03}, "gap_eV": {"r²SCAN+rVV10": 1.75, "HSE06-D3(BJ)": 2.15}, "dipole_e_Å": -1.82}, {"state": "the path's end", "is": "a minimum", "energy_eV": 0.81, "lengths_Å": {"Cl160–H159": 1.36, "Sn12–H159": 4.39, "Ge11–H159": 2.95, "Ge11–Cl160": 2.52}, "stiff_vibrations_per_cm": [1928], "bonded_neighbours_Å": {"Ge11": "Ge23 2.45, Ge27 2.46, Cl160 2.52, Sn12 2.80", "Sn12": "Ge24 2.73, Ge28 2.73, Ge11 2.80", "H159": "Cl160 1.36", "Cl160": "H159 1.36, Ge11 2.52"}, "loewdin_charges_e": {"Ge11": 0.17, "Sn12": 0.22, "H159": 0.24, "Cl160": -0.01, "mean of all atoms": 0.03}, "gap_eV": {"r²SCAN+rVV10": 1.69, "HSE06-D3(BJ)": 2.08}, "dipole_e_Å": -1.66}, {"state": "the surface after the step", "is": "a minimum", "bonded_neighbours_Å": {"Ge11": "Ge23 2.43, Ge27 2.43, Sn12 2.77", "Sn12": "Ge28 2.73, Ge24 2.73, Ge11 2.77"}, "loewdin_charges_e": {"Ge11": 0.2, "Sn12": 0.24, "mean of all atoms": 0.03}, "gap_eV": {"r²SCAN+rVV10": 1.05, "HSE06-D3(BJ)": 1.46}, "band_edges_from_the_vacuum_eV": {"r²SCAN+rVV10": {"highest_filled": -6.41, "lowest_empty": -5.36}, "HSE06-D3(BJ)": {"highest_filled": -6.65, "lowest_empty": -5.19}}, "dipole_e_Å": -1.84}, {"state": "the leaving gas", "is": "a molecule of HCl", "lengths_Å": {"Cl160–H159": 1.28}, "stiff_vibrations_per_cm": [2973], "bonded_neighbours_Å": {"H159": "Cl160 1.28", "Cl160": "H159 1.28"}, "loewdin_charges_e": {"H159": 0.28, "Cl160": -0.19, "mean of all atoms": 0.05}, "homo_lumo_gap_eV": {"r²SCAN+rVV10": 7.77, "HSE06-D3(BJ)": 8.29}}]}, "structures": {"about": "Positions in Å of the reacting groups and the atoms that hold them, with the vacuum along +z. The slab is periodic in its plane, so two bonded atoms may be printed a cell apart. The minima and saddles are r²SCAN+rVV10's.", "the path's start": "Ge11 8.65 8.00 15.40; Sn12 11.33 8.00 15.62; Ge23 8.09 6.01 14.08; Ge24 11.92 5.97 14.08; Ge27 8.09 9.99 14.08; Ge28 11.92 10.03 14.08; H159 11.93 8.00 17.22; Cl160 7.63 8.00 17.30", "the saddle": "Ge11 8.85 8.00 15.19; Sn12 11.48 8.00 15.84; Ge23 8.06 5.98 14.09; Ge24 11.94 6.03 14.12; Ge27 8.06 10.02 14.09; Ge28 11.94 9.97 14.12; H159 10.13 8.00 17.36; Cl160 8.55 8.00 17.56", "the path's end": "Ge11 8.94 7.97 15.25; Sn12 11.60 8.00 16.12; Ge23 8.11 6.04 13.99; Ge24 11.92 6.14 14.14; Ge27 8.08 9.97 14.10; Ge28 11.91 9.87 14.15; H159 7.76 6.25 17.33; Cl160 7.57 7.60 17.33"}, "run_times": ["relaxations with the learned potential PET-MAD and D3(BJ) (160 atoms): 46 s on 8 vCPUs (AMD EPYC).", "search for the step's paths with the learned potential PET-MAD and D3(BJ) (160 atoms): 1,363 s on 16 vCPUs (AMD EPYC).", "r²SCAN+rVV10 relaxation in our DFT code, with the learned potential PET-MAD choosing the steps, 4 runs (158 to 160 atoms): 153 to 604 s each on 16 vCPUs (Intel Xeon).", "r²SCAN+rVV10 single point in our DFT code, with a search for lower electronic states, 8 runs (158 to 160 atoms): 245 to 2,761 s each on 16 vCPUs (AMD EPYC, AMD EPYC 9755, Intel Xeon).", "r²SCAN+rVV10 search for saddles and their ends in our DFT code, with the learned potential PET-MAD choosing the steps (160 atoms): 1,100 s on 16 vCPUs (AMD EPYC).", "r²SCAN+rVV10 relaxation of a molecule in our DFT code, with the learned potential PET-MAD choosing the steps (2 atoms): 25 s on 8 vCPUs (AMD EPYC).", "r²SCAN+rVV10 single point of a molecule in our DFT code, with a search for lower electronic states (2 atoms): 25 s on 8 vCPUs (AMD EPYC).", "rev-vdW-DF2 single point of a molecule in our DFT code, with a search for lower electronic states (2 atoms): 14 s on 8 vCPUs (AMD EPYC).", "RPBE single point of a molecule in our DFT code, with a search for lower electronic states (2 atoms): 9 s on 8 vCPUs (AMD EPYC).", "HSE06-D3(BJ) single point of a molecule in our DFT code, with a search for lower electronic states (2 atoms): 15 s on 8 vCPUs (AMD EPYC).", "rev-vdW-DF2 single point in our DFT code, with a search for lower electronic states (160 atoms): 396 s on 16 vCPUs (AMD EPYC 9755).", "RPBE single point in our DFT code, with a search for lower electronic states (160 atoms): 162 s on 16 vCPUs (AMD EPYC).", "HSE06-D3(BJ) single point in our DFT code, with a search for lower electronic states (160 atoms): 39 s on one H100.", "rev-vdW-DF2 single points on 3 structures in our DFT code, with a search for lower electronic states (160 atoms): 539 s on 16 vCPUs (AMD EPYC).", "RPBE single points on 3 structures in our DFT code, with a search for lower electronic states (160 atoms): 679 s on 16 vCPUs (Intel Xeon).", "HSE06-D3(BJ) single points on 3 structures in our DFT code, with a search for lower electronic states (160 atoms): 112 s on one H100.", "r²SCAN+rVV10 force constants by finite differences in our DFT code, 4 runs (158 to 160 atoms): 1,008 to 4,983 s each on 16 vCPUs (AMD EPYC, Intel Xeon).", "r²SCAN+rVV10 force constants by finite differences in our DFT code (2 atoms): 30 s on 8 vCPUs (AMD EPYC).", "single points of a molecule or a capped cluster in HSE06-D3(BJ), ωB97M-V, r²SCAN+rVV10, in a triple-zeta basis, in our DFT code, 3 runs (23 atoms): 31 to 45 s each on 16 vCPUs (AMD EPYC, Intel Xeon).", "single points of a molecule or a capped cluster in HSE06-D3(BJ), ωB97M-V, r²SCAN+rVV10, in a triple-zeta basis, in our DFT code, 2 runs (2 to 21 atoms): 4 to 49 s each on 8 vCPUs (AMD EPYC)."]}